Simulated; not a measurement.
{"formula": "MnCoB", "space_group": "Fmmm", "property": "orbital make-up of the electronic states", "method": {"name": "r²SCAN, with Löwdin's projections of the states", "program": "our DFT code", "known_error": "In our tests on 61 crystals, our DFT code and VASP agreed within 0.05 eV on a centre and 1 point on a share nine times in ten, but another choice of orbitals often changes a share by 10 to 60% of itself, and typically moves a centre by 0.1 eV, or by 0.3 for an early metal's d and 0.7 for a metal's p."}, "notes": ["Our DFT code projects the states on free atoms' orbitals, made orthogonal by Löwdin's method, and our own script averages over energy, so counts and shares are approximate.", "A shell's centre is the mean energy of the middle 80% of its filled states, over all its element's atoms, and its marks are the means around their 10% and 90% points. Its count includes its share of the bonds, so a formally empty shell has one too.", "Energies are from the Fermi level, and states are counted down to −12 eV, or −17 for B 2p. A shell may have gaps between its marks, so its centre is a mean and needn't be a level. Weight in a distant band can pull a mark far out, and the centre too.", "Densities of states are of both spins, and are converged to about 5%, except beside narrow peaks and in dips. Those at the Fermi level are averaged over about 0.1 eV, so beside a steep edge they take in its tail.", "The rest of the states lies in shells that aren't named, such as most elements' outer s, or in no orbital, as between the atoms. Most metals' empty p shells aren't projected on, so their neighbours' counts and shares take in part of that weight.", "The remaining notes are on the crystal's structure and ground state.", "r²SCAN puts the magnetic metals Cr, Fe and Co too low in energy beside many of their compounds, so one that has been made can seem unstable, most of all where that element is among its competing phases.", "r²SCAN can give a metal moments that are too large, or that the real one lacks, and can choose the wrong order."], "caution": "The crystal's structure or ground state is in some doubt; see the notes after the results.", "structure": {"cell": {"a": 4.197, "b": 7.124, "c": 7.309}, "sites": [["Mn", "8h", 0, 0.163, 0], ["Co", "8i", 0, 0, 0.3352], ["B", "8f", 0.25, 0.25, 0.25]], "relaxed_in": "r²SCAN", "starting_structure": "a calculated one from the Materials Project"}, "values": {"filled_shells": {"Mn 3d": {"electrons_per_atom": 5.8, "centre_eV": -2.96, "lower_mark_eV": -5.4, "upper_mark_eV": -0.7}, "Co 3d": {"electrons_per_atom": 7.7, "centre_eV": -2.8, "lower_mark_eV": -5.1, "upper_mark_eV": -0.8}, "B 2p": {"electrons_per_atom": 2.8, "centre_eV": -5.0, "lower_mark_eV": -8.7, "upper_mark_eV": -1.8}}, "states_at_the_fermi_level_per_eV_per_atom": 0.35, "mean_states_per_eV_per_atom_in_ranges_from_the_fermi_level": {"−1.5 to 0 eV": 0.77, "−0.3 to 0 eV": 0.43, "0 to 0.3 eV": 0.41, "0 to 1.5 eV": 0.75}, "shares_at_the_fermi_level_percent": {"Mn 3d": 51, "Co 3d": 30, "B 2p": 10, "the rest": 9}, "states_at_the_fermi_level_per_eV_per_atom_of_its_element": {"Mn 3d": 0.54, "Co 3d": 0.32, "B 2p": 0.11}}, "ground_state": {"method": "r²SCAN", "program": "our DFT code", "energy_above_hull_meV_per_atom": 152, "magnetic_order": "ferrimagnetic"}, "notes_on_the_results": {"notes": ["Within 1.5 eV of the Fermi level the density of states, per eV and atom and averaged over about 0.1 eV, is highest (1.07) at −0.70 eV. Within 1.5 eV of the Fermi level it is lowest (0.35) at −0.05 eV.", "The remaining notes are on the crystal's structure and ground state.", "The crystal lies 152 meV per atom above another structure of this formula, one from Alexandria in space group Pmma.", "In its magnetic order, a distortion shifts atoms by up to 0.04 Å, which is averaged out in the structure that is given."]}, "run_times": {"this_property": ["Our DFT code, r²SCAN single point with density of states (6 atoms, 11×11×11 k-mesh, 20×20×20 k-mesh for the density of states, spin-polarised): 98 s on 16 vCPUs (Intel Xeon)."]}}